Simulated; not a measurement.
{"formula": "Co2WAl", "space_group": "P4/mmm", "property": "magnetic ground state among collinear orders", "method": {"name": "r²SCAN", "program": "dft", "known_error": "On metals of V to Ni other than oxides and halides in our tests, it told rightly whether a magnet has a net moment or is an antiferromagnet in 82 of 96, made strong magnets' net moments 14% too large on average, and gave moments to 13 of 22 that have no magnetic order. Its competing phases and elements may have used any of our builds. Put on one zero, their energies agreed within 0.13 meV per atom in nine of ten, but about one magnetic run in fifty ended in another state."}, "notes": ["The moments are spins alone, and a site's is that within a sphere whose radius is about 0.4 of its atom's shortest bond.", "The values with spin–orbit coupling rest on a further run, with no atom moved and the spins started along c. All the others leave it out.", "r²SCAN puts the magnetic metals Cr, Fe and Co too low in energy beside many of their compounds, so one that has been made can seem unstable, most of all where that element is among its competing phases.", "Plain r²SCAN's moments in the antiferromagnetic metals that we tested were about right where the measured ones are large, but 1 to 2 μB too high where those are about 2 μB or less. Plain r²SCAN also gives moments, small or large, to many metals that have no magnetic order."], "caution": "Some of these results are doubtful; see the notes after them.", "structure": {"cell": {"a": 2.757, "c": 6.514}, "sites": [["Co", "2g", 0, 0, 0.267], ["W", "1c", 0.5, 0.5, 0], ["Al", "1d", 0.5, 0.5, 0.5]], "relaxed_in": "r²SCAN", "starting_structure": "a calculated one from the Alexandria database"}, "values": {"magnetic_order": "antiferromagnetic", "kind_of_order_is_decided_in_this_method": true, "net_moment_μB_per_formula_unit": 0.0, "site_moments_μB": {"Co": [1.17, -1.17]}, "with_spin_orbit": {"sizes_of_spin_moments_μB": {"Co": 1.16}}, "without_it_on_the_same_k_points": {"sizes_of_spin_moments_μB": {"Co": 1.16}}, "list_of_orders": [{"order": "the ground state's order (spins opposed in all of the Co–Co pairs at 2.76 Å, none at 3.04 Å and all at 3.48 Å)", "energy_meV_per_magnetic_atom": -95}, {"order": "spins opposed in all of the Co–Co pairs at 2.76 Å, none at 3.04 Å and none at 3.48 Å", "energy_meV_per_magnetic_atom": -56}, {"order": "spins opposed in all of the Co–Co pairs at 2.76 Å, all at 3.04 Å and all at 3.48 Å", "energy_meV_per_magnetic_atom": -45}, {"order": "spins opposed in none of the Co–Co pairs at 2.76 Å, none at 3.04 Å and all at 3.48 Å (0.6 μB on Co)", "energy_meV_per_magnetic_atom": -9.7}, {"order": "parallel spins (0.1 μB on Co)", "energy_meV_per_magnetic_atom": 0}]}, "ground_state": {"method": "r²SCAN", "program": "dft", "energy_above_hull_meV_per_atom": 65}, "notes_on_the_results": {"notes": ["By their coarse meshes of k-points, the list's energies can be several meV off.", "Spins are opposed in all of the Co–Co pairs at 2.76 Å and in none at 3.04 Å.", "This is the lowest state found from 21 collinear starts. The list's distances and energies, per Co, are from rougher runs with fewer k-points, on one structure close to the final one. With the two compared states relaxed and with the full k-points, this state lies 62 meV per Co below the state without moments. The list leaves out further states, from −8.4 up."]}}